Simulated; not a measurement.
{"formula": "Au4AlGe", "space_group": "C2/c", "property": "Mössbauer parameters", "of": {"nucleus": "197Au"}, "method": {"name": "r²SCAN", "program": "dft", "known_error": "Those of linear gold(I) were 11 to 38% too small, and those of square-planar gold(III) up to 1.9 mm/s off, most of all where the measured one is near zero."}, "notes": ["Spin–orbit coupling is left out, which can move the gradients at and beside Au. In our tests it moved some heavy elements' by next to nothing, and Bi's in Bi₂Se₃ by over half.", "The line was fitted to shifts from −1.47 to +2.45 mm/s, so one outside that range may be further off."], "caution": "The crystal's structure or ground state is in some doubt; see the notes after the results.", "values": {"sites": {"Au1": {"isomer_shift_mm_per_s": null, "quadrupole_splitting_mm_per_s": -1.72, "Vzz_1e21_V_per_m2": -15.5, "asymmetry": 0.54, "Vzz_axis": "towards a neighbouring Au"}, "Au2": {"isomer_shift_mm_per_s": null, "quadrupole_splitting_mm_per_s": -1.78, "Vzz_1e21_V_per_m2": -15.7, "asymmetry": 0.68, "Vzz_axis": "towards a neighbouring Au"}}}, "structure": {"cell": {"a": 7.612, "b": 10.379, "c": 5.56, "beta": 100.12}, "sites": [["Au", "8f", 0.0787, 0.2208, 0.0237], ["Au", "8f", 0.239, 0.3922, 0.4403], ["Al", "4e", 0, -0.0034, 0.25], ["Ge", "4e", 0, 0.5591, 0.25]], "relaxed_in": "r²SCAN", "starting_structure": "a calculated one from the Alexandria database"}, "ground_state": {"method": "r²SCAN", "program": "dft", "energy_above_hull_meV_per_atom": 129, "magnetic_order": "none"}, "notes_on_the_results": {"notes": ["The parameters are for atoms at rest. Velocities are for the γ ray of 77.3 keV. The splitting has the sign of eQVzz, for the ground level's tabulated quadrupole moment Q of +547 mb (Stone, IAEA, INDC(NDS)-0833, 2021). A site's number counts its element's sites in the structure's order.", "At Au1 the isomer shift comes out as +1.68 mm/s.", "At Au2 the isomer shift comes out as +3.05 mm/s.", "By Löwdin's projections in the DFT code, Au1's d orbitals hold 9.69 electrons, and dxy + dx²−y² − (dxz + dyz)/2 − dz² is 0.00, with z along the axis of Vzz; Au2's d orbitals hold 9.64 electrons, and dxy + dx²−y² − (dxz + dyz)/2 − dz² is +0.05, with z along the axis of Vzz. These counts move charge from anions to cations, so they compare only between sites with like neighbours, and to about 0.03 electron. A positive imbalance makes Vzz more positive, but uneven p orbitals, which aren't counted, often outweigh it.", "The isomer shift is against a source in Pt, from the density at the nucleus by a straight line that is fitted to the measured shifts of 12 sites. It misses those by nearly a fifth of their range, so the shift isn't given as a value.", "The remaining notes are on the crystal's structure and ground state.", "Started from a learned potential's guess instead, DFT relaxes the crystal into another form, with space group C2/c and 18.36 Å³ per atom, which is 34 meV per atom lower, and which the energy above the hull doesn't count."]}, "run_times": {"this_property": ["r²SCAN single point with electric field gradients (12 atoms, 972 k-points): 46 s on 16 vCPUs (Intel Xeon).", "r²SCAN single point with electric field gradients on a coarser k-mesh as a check (12 atoms, 420 k-points): 42 s on 4 vCPUs (Intel Xeon).", "r²SCAN single point (12 atoms, 420 k-points): 26 s on 16 vCPUs (Intel Xeon).", "Together these used 22 vCPU-minutes."]}}